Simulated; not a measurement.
{"formula": "FeGeS", "space_group": "P2_1/c", "property": "Seebeck coefficient against doping and temperature", "of": {"carriers": "holes"}, "method": {"name": "Boltzmann equation at a constant relaxation time, on HSE06's bands with spin–orbit coupling, as our own script fitted them to its levels and r²SCAN's", "program": "The DFT code and BoltzTraP2 26.3.1", "known_error": "In our tests on 16 doped crystals with gaps under 1 eV in r²SCAN, it missed 66 measured coefficients by 20 μV/K in the median, and nine in ten by under 70."}, "notes": ["BoltzTraP2 interpolated the bands from 630 k-points that symmetry leaves distinct, and misses further points near the edges by about 2 meV.", "Each mass is that of one parabolic band with as many holes and the same conductivity or Seebeck coefficient.", "The values without an axis are for grains of all orientations side by side. In so low a symmetry the axes are the conductivity's principal ones, which are found anew at each doping and temperature.", "While one sign of carrier conducts, the coefficient depends on how the relaxation time changes with energy, and not on its length. The second set of values has scattering in proportion to the density of states, which in doped crystals missed measurements by more, nearly always falling short, and sometimes had the wrong sign.", "Doping only moves the Fermi level in the static crystal's bands, which is crude at 10²¹ per cm³. Phonon drag and polarons are left out, and whether the crystal can be so doped or so heated isn't calculated."], "caution": "Some of these results are doubtful; see the notes after them.", "values": {"seebeck_coefficient_microvolt_per_K": null}, "structure": {"cell": {"a": 5.644, "b": 5.826, "c": 5.816, "beta": 118.6}, "sites": [["Fe", "4e", 0.2299, 0.0118, 0.4905], ["Ge", "4e", 0.3398, 0.6491, 0.6786], ["S", "4e", 0.1583, 0.1249, 0.8181]], "relaxed_in": "r²SCAN", "starting_structure": "a calculated one from the Alexandria database"}, "ground_state": {"method": "r²SCAN", "program": "dft", "energy_above_hull_meV_per_atom": 185, "magnetic_order": "none"}, "notes_on_the_results": {"notes": ["The fit to HSE06's levels misses by more than our check allows. So the figures are only a guide, and aren't counted as this crystal's values.", "The bands are r²SCAN's, corrected by a fit to HSE06's own levels at 64 k-points. Near the edges the fit misses a point that is left out of it by about 34 meV, on average.", "The bands have a gap of 1.38 eV, against a gap of 0.53 eV in r²SCAN with spin–orbit coupling.", "Within 0.3 eV of their top, the valence bands have maxima at a point near k = (0.37, 0, 0.25) (2 valleys), at a point near k = (0.31, 0.45, −0.64) (2 valleys, 0.15 eV lower), at the zone-boundary point k = (0, 0.5, 0.5) (one valley, 0.18 eV lower), at a point near k = (0.28, 0.08, −0.43) (2 valleys, 0.23 eV lower) and further off at other points. Here k is in the reciprocal axes of the conventional cell. Near the valence band's top the fit misses one of HSE06's own levels by 96 meV, so a valley there may be only the fit's, and the holes' masses and coefficients may be well off. Near the conduction band's bottom the fit misses one of HSE06's own levels by 66 meV. Valleys with a barrier of under 15 meV between them count as one.", "The undoped values hang on the gap, and the coefficient above all on the assumption that electrons and holes have the same relaxation time. At 900 K they hold only for a perfect crystal, since a real one's defects can outnumber so few carriers. At 300 and 600 K the gap is too wide for the sums to give them.", "The highest power factor is sought among the dopings of 10¹⁷ to 10²¹ per cm³ that give the coefficient the carriers' own sign, and leave the Fermi level within 0.5 eV of the gap. At 300, 600 and 900 K it is still rising at one of those limits. At 300 K its coefficient is under 100 μV/K in size, so the carriers' own conduction of heat would leave a poor thermoelectric.", "The remaining notes are on the crystal's structure and ground state.", "At its size, the gap in r²SCAN is typically 20 to 40% too narrow, by our tests, and can be under half the real one."]}, "run_times": {"this_property": ["r²SCAN+SOC single point with band energies, 11 runs (12 atoms, 5×5×5 k-mesh): from 20 s (bands at 10 k-points) to 56 s (bands at 100 k-points) on 16 vCPUs (Intel Xeon), summing to 6.6 min.", "Gaussian-process model of a hybrid's correction to the bands, 5 runs: 3 to 5 s each on 4 vCPUs (AMD EPYC), summing to 19 s.", "HSE06+SOC single point with band energies, 4 runs (12 atoms, 3×3×3 k-mesh, light settings): from 82 s (bands at 12 k-points) to 3.1 min (bands at 18 k-points) on 16 vCPUs (Intel Xeon), summing to 9.3 min.", "BoltzTraP2, band interpolation and Boltzmann transport (12 atoms, 12 bands, 630 irreducible k-points): 39 s on 4 vCPUs (AMD EPYC).", "BoltzTraP2, band interpolation and search for valleys (12 atoms, 12 bands, 630 irreducible k-points): 36 s on 4 vCPUs (AMD EPYC).", "Together these used 4.3 vCPU-hours."]}}